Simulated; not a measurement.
{"formula": "Sr2Sn3O8", "space_group": "C2/m", "property": "Seebeck coefficient against doping and temperature", "of": {"carriers": "electrons"}, "method": {"name": "Boltzmann equation at a constant relaxation time, on HSE06's bands with spin–orbit coupling, as our own script fitted them to its levels and r²SCAN's", "program": "The DFT code and BoltzTraP2 26.3.1", "known_error": "In our only tests with gaps over 1 eV in r²SCAN, on three oxides and TiCoSb, whose gaps reach 2.2 eV, it fell short of all 14 measured coefficients, typically by a third."}, "notes": ["BoltzTraP2 interpolated the bands from 219 k-points that symmetry leaves distinct, and misses further points near the edges by about 1 meV.", "Each mass is that of one parabolic band with as many electrons and the same conductivity or Seebeck coefficient.", "The values without an axis are for grains of all orientations side by side. In so low a symmetry the axes are the conductivity's principal ones, which are found anew at each doping and temperature.", "While one sign of carrier conducts, the coefficient depends on how the relaxation time changes with energy, and not on its length. The second set of values has scattering in proportion to the density of states, which in doped crystals missed measurements by more, nearly always falling short, and sometimes had the wrong sign.", "The highest power factor is sought among the dopings of 10¹⁷ to 10²¹ per cm³ that give the coefficient the carriers' own sign, and leave the Fermi level within 0.5 eV of the gap.", "Doping only moves the Fermi level in the static crystal's bands, which is crude at 10²¹ per cm³. Phonon drag and polarons are left out, and whether the crystal can be so doped or so heated isn't calculated.", "The remaining notes are on the crystal's structure and ground state.", "The gap in r²SCAN is typically 20 to 30% too narrow, by our tests."], "caution": "Some of these results are doubtful; see the notes after them.", "values": {"net_doping_per_cm3": [1e+18, 1e+19, 1e+20, 1e+21], "seebeck_coefficient_microvolt_per_K": {"300 K": [-365, -178, -52, null], "600 K": [-455, -261, -98, null], "900 K": [-509, -313, -136, null]}, "seebeck_coefficient_with_scattering_by_density_of_states_microvolt_per_K": {"300 K": [-317, -138, -32, null], "600 K": [-406, -215, -65, null], "900 K": [-458, -264, -95, null]}, "seebeck_coefficient_by_axis_microvolt_per_K": {"best conducting": {"300 K": [-366, -179, -52, null], "600 K": [-456, -262, -99, null], "900 K": [-510, -314, -137, null]}, "second": {"300 K": [-365, -178, -52, null], "600 K": [-455, -261, -98, null], "900 K": [-508, -313, -136, null]}, "third": {"300 K": [-365, -178, -51, null], "600 K": [-454, -260, -97, null], "900 K": [-507, -311, -134, null]}}, "conductivity_over_relaxation_time_1e18_per_ohm_m_s": {"300 K": [0.076, 0.75, 7.1, null], "600 K": [0.074, 0.74, 7.0, null], "900 K": [0.072, 0.72, 6.9, null]}, "conductivity_over_relaxation_time_by_axis_1e18_per_ohm_m_s": {"best conducting": {"300 K": [0.089, 0.88, 8.4, null], "600 K": [0.087, 0.86, 8.3, null], "900 K": [0.085, 0.85, 8.2, null]}, "second": {"300 K": [0.077, 0.76, 7.2, null], "600 K": [0.074, 0.74, 7.1, null], "900 K": [0.072, 0.72, 6.9, null]}, "third": {"300 K": [0.063, 0.62, 5.8, null], "600 K": [0.061, 0.61, 5.7, null], "900 K": [0.059, 0.59, 5.6, null]}}, "fermi_level_above_the_conduction_band_bottom_eV": {"300 K": [-0.04, 0.03, 0.2, null], "600 K": [-0.14, -0.01, 0.19, null], "900 K": [-0.26, -0.08, 0.17, null]}, "conductivity_mass_in_electron_masses": {"300 K": [0.37, 0.37, 0.39, null], "600 K": [0.38, 0.38, 0.4, null], "900 K": [0.39, 0.39, 0.41, null]}, "seebeck_mass_in_electron_masses": {"300 K": [0.37, 0.37, 0.38, null], "600 K": [0.37, 0.37, 0.38, null], "900 K": [0.37, 0.38, 0.38, null]}, "highest_power_factor_over_relaxation_time_1e10_W_per_m_K2_s": {"300 K": 2.5, "600 K": 7.1, "900 K": 13}, "doping_at_that_power_factor_per_cm3": {"300 K": 2e+19, "600 K": 6e+19, "900 K": 1e+20}, "seebeck_coefficient_at_that_power_factor_microvolt_per_K": {"300 K": -130, "600 K": -132, "900 K": -133}, "gap_of_these_bands_eV": 4.11}, "structure": {"cell": {"a": 11.925, "b": 6.432, "c": 5.405, "beta": 110.43}, "sites": [["Sr", "4i", 0.2804, 0, 0.8384], ["Sn", "2a", 0, 0, 0], ["Sn", "4h", 0, 0.2609, 0.5], ["O", "4i", 0.0965, 0, 0.4083], ["O", "4i", 0.3932, 0, 0.5375], ["O", "8j", 0.1012, 0.2183, 0.8915]], "relaxed_in": "r²SCAN", "starting_structure": "a guess, made by putting other elements into a structure that a learned potential had relaxed, and scaling its cell"}, "ground_state": {"method": "r²SCAN", "program": "dft", "energy_above_hull_meV_per_atom": 20, "magnetic_order": "none"}, "notes_on_the_results": {"notes": ["The bands are r²SCAN's, corrected by a fit to HSE06's own levels at 51 k-points. Near the edges the fit misses a point that is left out of it by about 10 meV, on average.", "The bands have a gap of 4.11 eV, against a gap of 3.07 eV in r²SCAN with spin–orbit coupling.", "Within 0.3 eV of their bottom, the conduction bands have minima at Γ (one valley). Near the valence band's top the fit misses one of HSE06's own levels by 35 meV.", "A null Seebeck coefficient at one doping is where the Fermi level would lie over 0.5 eV beyond the gap, which wasn't calculated."]}, "run_times": {"this_property": ["r²SCAN+SOC single point with band energies, 5 runs (13 atoms, 48 k-points): from 10 s (bands at 9 k-points) to 34 s (bands at 83 k-points) on 16 vCPUs (AMD EPYC), summing to 1.8 min.", "Gaussian-process model of a hybrid's correction to the bands, 4 runs: 2 to 3 s each on 4 vCPUs, summing to 10 s.", "HSE06+SOC single point with band energies, 3 runs (13 atoms, 24 k-points, light settings): from 62 s to 71 s (both of those: bands at 12 k-points) on 16 vCPUs (AMD EPYC), summing to 3.4 min.", "BoltzTraP2, band interpolation and Boltzmann transport (13 atoms, 13 bands, 219 irreducible k-points): 9 s on 4 vCPUs (AMD EPYC).", "BoltzTraP2, band interpolation and search for valleys (13 atoms, 13 bands, 219 irreducible k-points): 4 s on 4 vCPUs (AMD EPYC).", "Together these used 84 vCPU-minutes."]}}